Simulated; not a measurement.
{"formula": "La2Pd2In", "space_group": "P4/mbm", "property": "electric field gradients and quadrupole couplings", "method": {"name": "r²SCAN", "program": "our DFT code", "known_error": "In our tests on 74 crystals, 83 quadrupole couplings of various elements lay typically 10% from the measured ones, and within 25% four times in five, though small ones can be far off."}, "notes": ["The gradients are for atoms at rest. Vzz is the tensor's principal value of largest size. A coupling is the size of eQVzz/h, for the isotope's tabulated quadrupole moment Q (Stone, IAEA, INDC(NDS)-0833, 2021).", "Spin–orbit coupling is left out, which can move the gradients at and beside In. In our tests it moved some heavy elements' by next to nothing, and Bi's in Bi₂Se₃ by over half.", "The gradient at Pd is what is left of large parts that cancel. In our repeats of gradients over 0.3 × 10²¹ V/m² that passed our other checks, our DFT code's and VASP's sizes differed by over a quarter at 3 of 36 sites of Pd and 12 of 55 of Pt."], "caution": "Some of these results are doubtful; see the notes after them.", "structure": {"cell": {"a": 7.924, "c": 3.959}, "sites": [["La", "4g", 0.1768, 0.6768, 0], ["Pd", "4h", 0.3725, 0.8725, 0.5], ["In", "2b", 0, 0, 0.5]], "relaxed_in": "r²SCAN", "starting_structure": "a calculated one from the Materials Project"}, "values": {"sites": {"La": {"Vzz_1e21_V_per_m2": -2.2, "asymmetry": 0.37, "isotope": "139La", "quadrupole_coupling_size_MHz": 11.0, "highest_NQR_line_MHz": 2.32}, "Pd": {"Vzz_1e21_V_per_m2": 12.0, "asymmetry": 0.58, "isotope": "105Pd", "quadrupole_coupling_size_MHz": 192, "highest_NQR_line_MHz": 54.5}, "In": {"Vzz_1e21_V_per_m2": 5.94, "asymmetry": 0.0, "Vzz_axis": "along c", "isotope": "115In", "quadrupole_coupling_size_MHz": 111, "highest_NQR_line_MHz": 18.5}}}, "ground_state": {"method": "r²SCAN", "program": "our DFT code", "energy_above_hull_meV_per_atom": 0, "magnetic_order": "none"}, "notes_on_the_results": {"notes": ["By Löwdin's projections, In's p orbital along the axis of Vzz holds 0.68 electrons, and the two across it 0.78 each on average. These counts move charge from anions to cations, so they compare only between sites with like neighbours, and to about 0.03 electron. In our tests an imbalance of under 0.2 electron followed the gradient poorly.", "At La and Pd, a coarser mesh of k-points may change the gradient by up to a quarter, or by 0.04 × 10²¹ V/m² where it is small.", "The remaining notes are on the crystal's structure and ground state.", "Learned potentials relaxed some other structures of this formula and put them higher, and DFT didn't calculate them, so one may still be lower."]}, "run_times": {"this_property": ["Our DFT code, r²SCAN single point with electric field gradients (10 atoms, 1,584 k-points): 18 s on 16 vCPUs (AMD EPYC).", "Our DFT code, r²SCAN single point with electric field gradients (10 atoms, 704 k-points): 32 s on 4 vCPUs (Intel Xeon).", "Our DFT code, r²SCAN single point (10 atoms, 350 k-points): 40 s on 4 vCPUs (Intel Xeon).", "Together these used 9.6 vCPU-minutes."]}}